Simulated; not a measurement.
{"formula": "K3Fe2O4", "space_group": "Fdd2", "property": "magnetic ground state among collinear orders", "method": {"name": "r²SCAN+U (U = 2.5 eV on Fe)", "program": "dft", "known_error": "On oxides and halides with a U in our tests, it told rightly whether a magnet has a net moment or is an antiferromagnet in 158 of 184, missed measured ordered moments by 0.3 μB on average, and gave an order to 10 of 11 that really have none. Its competing phases and elements may have used one too. Put on one zero, their energies agreed within 0.13 meV per atom in nine of ten, but about one magnetic run in fifty ended in another state."}, "notes": ["The moments are spins alone, and a site's is that within a sphere whose radius is about 0.4 of its atom's shortest bond.", "A label such as Fe1 counts that element's sites, in the structure's order.", "In our tests on oxides, the gap in r²SCAN with a U missed measured ones by 0.5 eV on average, and was about as often too wide as too narrow.", "With a U, an order of the d orbitals can distort a crystal far more than it really does."], "caution": "Some of these results are doubtful; see the notes after them.", "structure": {"cell": {"a": 5.985, "b": 11.438, "c": 16.758}, "sites": [["K", "8a", 0, 0, 0], ["K", "8a", 0, 0, 0.218], ["K", "8a", 0, 0, 0.606], ["Fe", "8a", 0, 0, 0.414], ["Fe", "8a", 0, 0, 0.8001], ["O", "16b", 0.0159, 0.1825, 0.1121], ["O", "16b", 0.1201, 0.1188, 0.7343]], "relaxed_in": "r²SCAN+U (U = 2.5 eV on Fe)", "starting_structure": "a measured one from the Crystallography Open Database"}, "values": {"magnetic_order": "ferrimagnetic", "kind_of_order_is_decided_in_this_method": true, "net_moment_μB_per_formula_unit": 1.0, "magnetisation_T": 0.081, "site_moments_μB": {"Fe1": -3.21, "Fe2": 3.69, "O2": 0.14, "O1": 0.1}, "list_of_orders": [{"order": "the ground state's order (spins opposed in all of the Fe1–Fe2 pairs at 3.56 Å, all at 3.97 Å and all at 6.50 Å)", "energy_meV_per_magnetic_atom": -133}, {"order": "spins opposed in all of the Fe1–Fe2 pairs at 3.56 Å, half at 3.97 Å and none at 6.50 Å", "energy_meV_per_magnetic_atom": -106}, {"order": "spins opposed in all of the Fe1–Fe2 pairs at 3.56 Å, half at 3.97 Å and all at 6.50 Å", "energy_meV_per_magnetic_atom": -106}, {"order": "spins opposed in half of the Fe1–Fe2 pairs at 3.56 Å, all at 3.97 Å and half at 6.50 Å", "energy_meV_per_magnetic_atom": -101}, {"order": "parallel spins", "energy_meV_per_magnetic_atom": 0}]}, "ground_state": {"method": "r²SCAN+U", "program": "dft", "energy_above_hull_meV_per_atom": 36}, "notes_on_the_results": {"notes": ["By their coarse meshes of k-points, the list's energies can be several meV off.", "The crystal's relaxation began in space group Fddd with 18 atoms in the primitive cell, and didn't keep that symmetry.", "The lowest calculated mixture of competing phases rests on the fitted energy of Fe, with which that metal's compounds are usually off by 0.1 eV for each of its atoms, and seldom by over 0.3. Alloys and other metal-rich compounds of Fe are left out in r²SCAN+U, and one of them might lower the mixture.", "Spins are opposed in all of the Fe1–Fe2 pairs at 3.55 Å and in all at 3.95 Å. The pairs that O bridges at over 140° are Fe–O–Fe at 3.95 Å (179°), all opposed.", "This is the lowest state found from 12 collinear starts. The list's distances and energies, per Fe, are from rougher runs with fewer k-points, on the structure relaxed from parallel spins. With the two compared states relaxed and with the full k-points, this state lies 138 meV per Fe below parallel spins. The list leaves out further states, from −76 up.", "The electrons with a U may settle in several states, and this is the lowest that a search found in this cell. The orbitals with a U have less symmetry than the starting structure, and the atoms were free to follow."]}}